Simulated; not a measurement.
{"step": "CH2NH2* → CHNH2* + H*", "face": "θ-CuAl₂(101)", "about": "Part of a network of reactions for the thermal atomic layer deposition of CuAl2 on itself. The slab was cut from the crystal at rev-vdW-DF2's lattice (a = 6.044, c = 4.870 Å), and is 6.3 Å thick, with its lowest 42% of atoms held and Al and Cu outermost. In rev-vdW-DF2 its surface energy is 20% above that of the lowest face that was tried, (001), at chemical potentials midway between those of the film's equilibria with its two neighbouring solids. In rev-vdW-DF2's tests of this slab with Cl, CO and an adatom, a finer k-mesh than the energies' moved an energy of adsorption by up to 0.03 eV (2.5%), a wider cell (where the site was the same) by 0.01 eV (1.1%), and more held layers by 0.11 eV (10.4%), where the percentages are of those energies' mean size. By rev-vdW-DF2's static energies this ending would take up more Al even at the film's Al-poor limit, so a lone fragment here binds to a face that would probably be partly covered. The film is taken to be this form of the crystal, though it may grow in another, or be amorphous.", "method": "Plane-wave PAW DFT in our DFT code. rev-vdW-DF2 made the structures and vibrations, from starts that learned potentials proposed, and r²SCAN+rVV10, optB88-vdW and RPBE are single points on those structures. optB88-vdW is close kin to rev-vdW-DF2, so their agreement shows little, and RPBE has no dispersion, so it binds large fragments too weakly. A star marks what is adsorbed. Each fragment is alone in its cell on a clean face, where a film that grows is crowded and rough. Energies are electronic, with no zero-point energy unless they say so. The slab is Al48Cu24, with its lowest 30 atoms held, in a cell of 1.41 nm² by 22.5 Å, with a dipole correction. Its k-mesh is 2×2 shifted for structures and 3×3 shifted for energies, which are extrapolated from a Gaussian smearing of 0.2 eV. Each energy had a search for lower electronic states. rev-vdW-DF2's also tested for a magnet, and the other methods have spin only where it found one. Wavenumbers are with the slab held still, so by the reduced mass the stretch of a bond to one of its atoms is too low, by up to about half where that atom is much the lighter. Reactants and products are each at their lowest found, and apart, from runs that aren't among those timed here. Atoms count as bonded within 1.22 times the sum of their covalent radii plus 0.1 Å, and hollows of different stacking aren't told apart.", "search": "The learned potential PET-MAD began 18 scans and 40 guesses with the bonds half made, and refined the lowest, which it also tried at 24 other places. Another learned potential climbed from 32 copies of the lowest tops. DFT tried 3 of the lowest paths, and a lower one may exist. Moves between sites and conformers are taken to be faster than the step. One calculator jumped between all these structures, which is the likely cause of any warning on its trajectory's energy.", "known_errors": ["Against 15 barriers of small molecules on Ru, Rh, Ir and NiAl, derived from measurements (three are those of functionals that match molecular beams, one of them RPBE), the mean absolute error was 0.41 eV (46% of the mean size) in rev-vdW-DF2, 0.50 (55%) in r²SCAN+rVV10, 0.35 (39%) in optB88-vdW and 0.16 (18%) in RPBE. On average rev-vdW-DF2 put the 7 from the gas 0.56 eV (77%) too low, the 5 splittings on the surface 0.29 eV (31%) too low and the 3 recombinations 0.28 eV (22%) too high. In rev-vdW-DF2, 29 differences between them of over 0.2 eV (0.87 on average) were 58% off, and 86% had the right sign. So rev-vdW-DF2 missed our pass mark (0.2 eV and 25%, with differences under 50% off and 85% right in sign). RPBE met it. Trends between faces are barely tested. No measured case had a halogen, a precursor or a large ligand, or was on Mo or a silicide.", "A random 162 steps were searched again on PET-MAD alone, about three times as hard and from another seed. In rev-vdW-DF2 its top was over 0.1 eV lower (about 14% of a typical barrier) in 24, and that much higher in 11. Only 10 of the lower ones were converged saddles that lead to the products, and those were at most 0.5 eV lower.", "As a test of the program alone, VASP made r²SCAN+rVV10 single points on the same structures for 1099 steps of smaller fragments without spin. Its barriers differed from our DFT code's by a mean 0.004 eV (0.6% of their mean size), and by at most 0.03."], "outcome": "The top is a saddle that was converged on DFT's forces, with a negative curvature along its mode. DFT relaxations from its two sides gave the structures before and after it. Those could stop at 0.05 eV/Å, so either may be a shelf and no true minimum.", "top_above_the_reactants_eV": {"rev-vdW-DF2": 1.3, "r²SCAN+rVV10": 1.26, "optB88-vdW": 1.39, "RPBE": 1.4, "range": "0.14 eV, 10% of their mean size (0.13 eV without RPBE)"}, "reaction_energy_eV": {"rev-vdW-DF2": 0.53, "r²SCAN+rVV10": 0.48, "optB88-vdW": 0.56, "RPBE": 0.58, "range": "0.10 eV, 19% of their mean size (0.08 eV without RPBE)", "signs": "agree"}, "rates": {"about": "By transition-state theory, at kT/h over the highest in free energy of the top and the two sides, with no tunnelling, diffusion or count of equivalent paths. Where two fragments meet, a constant is per site, and is to be multiplied by both coverages. The adsorbate's atoms vibrate harmonically on a rigid slab, with imaginary modes and those under 50 cm⁻¹ raised to that, which understates the entropy of what is loosely bound.", "°C": [200, 300, 400], "forward": {"rev-vdW-DF2_zero_point_change_to_the_top_eV": -0.16, "rev-vdW-DF2_prefactor_over_the_top_at_300_°C_per_s": "3.4e+12", "log10_rate_constant_per_s": {"rev-vdW-DF2": [0.2, 2.4, 4.0], "r²SCAN+rVV10": [0.7, 2.8, 4.3], "optB88-vdW": [-0.6, 1.7, 3.4], "RPBE": [-0.7, 1.6, 3.3], "range": [1.4, 1.2, 1.0], "range_without_RPBE": [1.3, 1.1, 0.9]}}, "backward": {"rev-vdW-DF2_zero_point_change_to_the_top_eV": -0.02, "rev-vdW-DF2_prefactor_over_the_top_at_300_°C_per_s": "9.1e+12", "log10_rate_constant_per_s": {"rev-vdW-DF2": [4.9, 6.3, 7.3], "r²SCAN+rVV10": [4.8, 6.3, 7.3], "optB88-vdW": [4.2, 5.8, 6.9], "RPBE": [4.4, 5.9, 7.0], "range": [0.7, 0.5, 0.4], "range_without_RPBE": [0.7, 0.5, 0.4]}}}, "in_rev-vdW-DF2": {"apart": {"CH2NH2*": "C to 1 Al; N to 1 Al", "CHNH2*": "C to 1 Al and 1 Cu; N to 1 Al", "H*": "H to 1 Al and 1 Cu"}, "along_the_path": {"before": {"eV_against_the_top_on_the_structures_mesh": -1.31, "parting_C1–H2_Å": 1.1, "bonded": "C to 1 Al; N to 1 Al"}, "top": {"eV_against_the_top_on_the_structures_mesh": 0.0, "parting_C1–H2_Å": 1.8, "bonded": "C to 1 Al and 1 Cu; H to 1 Cu; N to 1 Al"}, "after": {"eV_against_the_top_on_the_structures_mesh": -0.34, "parting_C1–H2_Å": 2.58, "bonded": "C to 1 Al and 1 Cu; H to 1 Al and 1 Cu; N to 1 Al"}}, "at_the_top": {"bonds_to_the_slab_Å": {"C1–Al(s)": [2.0], "C1–Cu(s)": [2.11], "H2–Cu(s)": [1.55], "N4–Al(s)": [2.06]}, "own_bonds_Å": {"C1–H3": 1.1, "C1–N4": 1.49, "N4–H5": 1.03, "N4–H6": 1.03}, "bader_charge_e": -1.19, "bader_charges_e": {"C1": -0.52, "H2": -0.22, "H3": 0.03, "N4": -1.2, "H5": 0.36, "H6": 0.37}, "work_function_eV": {"clean": 4.6, "with_it": 4.14}, "d_band_centre_of_the_bonded_atoms_when_clean_eV": -3.3, "largest_move_of_a_slab_atom_Å": 0.22, "wavenumbers_cm-1": "951i 164 232 332 372 509 595 687 838 927 1014 1117 1230 1554 1651 2995 3253 3318", "structure_Å": "C1 0.00 0.00 1.29; H2 0.67 -1.65 1.08; H3 -0.41 -0.28 2.27; N4 1.39 0.52 1.38; H5 1.98 -0.05 2.00; H6 1.45 1.49 1.72; Cu(s) 0.04 -1.36 -0.31; Al(s) -1.16 0.96 -0.03; Al(s) 2.19 0.47 -0.53"}}, "run_times": ["a search for a fragment's poses with the learned potential PET-MAD (78 atoms): 217 s on 16 vCPUs (Intel Xeon).", "a search for a step's saddles with the learned potential PET-MAD (78 atoms): 488 s on 16 vCPUs (AMD EPYC).", "rev-vdW-DF2 search for a saddle and its ends in our DFT code, with the learned potential PET-MAD choosing the steps (78 atoms): 430 s on 16 vCPUs (AMD EPYC).", "rev-vdW-DF2 relaxation of a slab in our DFT code (72 atoms): 53 s on 16 vCPUs (Intel Xeon).", "rev-vdW-DF2 single point on a slab in our DFT code, with a search for lower electronic states, 3 runs (72 to 78 atoms): 18 to 547 s each on 16 vCPUs (AMD EPYC, Intel Xeon).", "r²SCAN+rVV10 single point on a slab in our DFT code, with a search for lower electronic states, 2 runs (72 to 78 atoms): 152 to 275 s each on 16 vCPUs (Intel Xeon).", "optB88-vdW single point on a slab in our DFT code, with a search for lower electronic states, 2 runs (72 to 78 atoms): 28 to 219 s each on 16 vCPUs (AMD EPYC, Intel Xeon).", "RPBE single point on a slab in our DFT code, with a search for lower electronic states, 2 runs (72 to 78 atoms): 21 to 47 s each on 16 vCPUs (AMD EPYC).", "searches for saddles and their ends with a learned potential, and not DFT (78 atoms): 13 s on one shared H100.", "rev-vdW-DF2 force constants of an adsorbate by finite differences in our DFT code (78 atoms): 408 s on 16 vCPUs (AMD EPYC)."]}